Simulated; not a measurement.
{"formula": "SiO2", "space_group": "Pmma", "property": "effective masses", "method": {"name": "r²SCAN without spin–orbit coupling or phonons, as the bare bands' conductivity masses, averaged over each edge's carriers at 300 K", "program": "The DFT code and BoltzTraP2 26.3.1", "known_error": "In our tests against HSE06 with spin–orbit coupling, r²SCAN's mean masses were 8% off for the electrons of 12 semiconductors and 13% off for the holes of nine, which were mostly too light."}, "notes": ["A carrier's mass is the harmonic mean over directions.", "The distance to the next band is the least at one k-point, among the states within 0.1 eV of the edge.", "Values are capped at 50 mₑ. A heavier mass is only rough, and the interpolation's noise can make it far too light.", "The remaining notes are on the crystal's structure and ground state.", "The gap in r²SCAN is typically 20 to 30% too narrow, by our tests."], "caution": "The crystal's structure or ground state is in some doubt; see the notes after the results.", "values": {"electron_mass_mₑ": 0.62, "electron_masses_by_direction_mₑ": {"along a": 0.6, "along b": 0.61, "along c": 0.65}, "electron_density_of_states_mass_mₑ": 0.61, "effective_density_of_conduction_states_at_300_K_per_cm3": 1.2e+19, "conduction_bottom_at": "Γ", "distance_to_the_next_conduction_band_eV": 1.97, "hole_mass_mₑ": 2.0, "hole_masses_by_direction_mₑ": {"along a": 1.0, "along c": 2.0, "along b": "over 50"}, "hole_density_of_states_mass_mₑ": 5.2, "effective_density_of_valence_states_at_300_K_per_cm3": 2.9e+20, "valence_top_at": "Γ", "distance_to_the_next_valence_band_eV": 0.0}, "measured": ["Measured on SiO2 (amorphous): electron mass 0.5 m_e (film, tunnelling effective mass, thermally grown thin oxide, Fowler-Nordheim tunnelling)."], "structure": {"cell": {"a": 5.239, "b": 7.427, "c": 8.13}, "sites": [["Si", "2e", 0.25, 0, 0.1132], ["Si", "4k", 0.25, 0.288, 0.3953], ["O", "2a", 0, 0, 0], ["O", "2f", 0.25, 0.5, 0.3536], ["O", "4h", 0, 0.2355, 0.5], ["O", "4k", 0.25, 0.1788, 0.2253]], "relaxed_in": "r²SCAN", "starting_structure": "a calculated one from the Alexandria database"}, "ground_state": {"method": "r²SCAN", "program": "dft", "energy_above_hull_meV_per_atom": 20, "magnetic_order": "none"}, "notes_on_the_results": {"notes": ["Holes, whose edge lies at Γ: 1.02 mₑ along a, 1.99 along c and 93 along b, with a harmonic mean of 2.00. Their density-of-states mass, with all bands and valleys, is 5.17 mₑ. At the edge's own wavevector, the next band lies 0.32 eV lower. Among the states within 0.1 eV of the edge, that vertical distance falls to zero.", "The remaining notes are on the crystal's structure and ground state.", "The crystal lies 20 meV per atom above another structure of this formula, a measured one (COD 9005017) in space group P3_221."]}, "run_times": {"this_property": ["r²SCAN single point with band energies, 6 runs (18 atoms, 45 k-points): from 9 s (bands at 45 k-points) to 17 s (bands at 233 k-points) on 16 vCPUs (Intel Xeon), summing to 78 s.", "r²SCAN single point with band energies (18 atoms, 45 k-points, bands at 1 k-point): 13 s on 4 vCPUs (Intel Xeon).", "BoltzTraP2, band interpolation and Boltzmann transport (18 atoms, 6 bands, 537 irreducible k-points): 19 s on 4 vCPUs (Intel Xeon).", "Together these used 23 vCPU-minutes."]}}